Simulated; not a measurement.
{"formula": "Ca2GaGe3", "space_group": "Fmmm", "property": "optical response and colour of a metal", "method": {"name": "r²SCAN", "program": "dft", "known_error": "In our tests on 21 metals, its reflectance near 633 nm missed the measured one by 4 percentage points in the median, but by 19 to 28 in copper, TiN and AuAl₂, and in an earlier test by 38 in VN."}, "notes": ["The spectrum is that of independent particles, without local fields or spin–orbit coupling. The free electrons' damping isn't calculated, but taken as 0.1 eV. The transitions between bands are smeared by 0.1 eV, and their lifetimes, which would smooth peaks and dips, are left out.", "A reflectance is a flat surface's at normal incidence, and the colour is that of its mirror reflection in daylight. They and ε are means over polarisations. The film is free-standing and has that mean ε, and the sunlight is AM1.5G. The sphere is far smaller than the wavelength, and a value for a range is a mean over photon energy. The dip is the lowest clear local minimum from 390 to 750 nm, and its place is only rough.", "The lowest plasmon is taken as the first energy at which ε₁ rises through zero with an ε₂ under 2, or under 5 if that zero is sharp. The strongest peak of energy loss can lie far higher. Over 8 eV ε₁ often grazes zero, so the plasmon can be many eV wide, and another zero could have counted. Its energy hasn't been tested against measurement."], "structure": {"cell": {"a": 8.115, "b": 8.61, "c": 15.727}, "sites": [["Ca", "8f", 0.25, 0.25, 0.25], ["Ca", "8h", 0, 0.2436, 0], ["Ga", "8i", 0, 0, 0.3331], ["Ge", "8i", 0, 0, 0.1747], ["Ge", "16n", 0.2501, 0, 0.083]], "relaxed_in": "r²SCAN", "starting_structure": "a calculated one from the Alexandria database"}, "values": {"unscreened_plasma_energy_of_free_electrons_eV": 4.89, "least_unscreened_plasma_energy_over_polarisations_eV": 2.8, "polarisation_of_plasmon_and_onset": "along c", "lowest_plasmon_eV": 13.49, "interband_onset_eV": null, "reflectance_percent": {"450 nm": 50, "550 nm": 45, "633 nm": 43, "650 nm": 44}, "permittivity_at_633_nm": {"ε1": -2.6, "ε2": 14}, "dip_in_reflectance": {"wavelength_nm": 590, "reflectance_percent": 42}, "interband_ε2": {"0.5 eV": 51, "0.75 eV": 34, "1 eV": 23, "1.25 eV": 16, "1.5 eV": 13, "2 eV": 13, "3 eV": 10, "5 eV": 6.9}, "plasmonic_quality_−ε1/ε2_at_633_nm": 0.19, "colour_CIELAB": {"L*": 73, "a*": -1, "b*": -5, "C*": 5}, "sunlight_absorbed_by_an_opaque_piece_percent": 44, "daylight_through_a_10_nm_film_percent": 34, "width_of_hyperbolic_range_eV": 0.0, "absorption_of_a_small_sphere_in_water_um2_per_um3": {"400 to 700 nm": 14, "700 to 1350 nm": 9.8}, "mean_interband_ε2_from_800_to_2500_nm": 25}, "ground_state": {"method": "r²SCAN", "program": "dft", "energy_above_hull_meV_per_atom": 115, "magnetic_order": "none"}, "notes_on_the_results": {"notes": ["The free electrons' plasma energy is 4.89 eV (4.3 along a, 2.8 along b and 6.8 along c). The plasmon is given for light polarised along c, where the crystal conducts best. With the transitions between bands, the lowest plasmon lies at 13.49 eV, where that polarisation's ε₁ rises through zero and ε₂, with the free electrons' part, is 0.19.", "For light polarised along c, the ε₂ of the transitions between bands is already over 1 at 0.3 eV, the lowest energy that is looked at, so no onset is given. A clear window, in which it stays under 1 just above the plasmon, is looked for only where the plasmon lies under 5 eV.", "At 633 nm, by axis, ε is 4.9 + 12i along a, 1.7 + 3.8i along b and −14 + 26i along c. Depending on the polarisation, it reflects 40% along a, 20% along b and 70% along c, a contrast of 49 points by the unrounded values.", "Between 0.5 and 5 eV, a small sphere of it in water absorbs with its most prominent peak at 1.66 eV, where its cross-section for each volume is 16 μm² per μm³ and ε is −1.6 + 5.1i for the polarisation that absorbs most. By 5 eV that cross-section has risen further, to 65. The sphere's plasmon needs ε₁ near −3.5 and a small ε₂.", "From 1.46 eV to 5.74 eV, ε₁ is negative for one polarisation and positive for another. But to count as hyperbolic it has to be larger in size than ε₂ in both, and no such range is 0.05 eV wide. Within that stretch it comes nearest at 2.69 eV, where ε is −0.48 + 19i along a, 6.5 + 6.4i along b and −11 + 11i along c."]}, "run_times": {"this_property": ["r²SCAN single point with independent-particle optics (12 atoms, 243 k-points, 176 bands, k·p interpolation between the k-points): 4.3 min on 4 vCPUs (Intel Xeon)."]}}